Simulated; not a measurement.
{"formula": "Li3V2(PO4)3", "space_group": "P2_1/c", "property": "magnetic ground state among collinear orders", "method": {"name": "r²SCAN+U (U = 1 eV on V)", "program": "dft", "known_error": "On oxides and halides with a U in our tests, it told rightly whether a magnet has a net moment or is an antiferromagnet in 158 of 184, missed measured ordered moments by 0.3 μB on average, and gave an order to 10 of 11 that really have none. Its competing phases and elements may have used any of our builds. Put on one zero, their energies agreed within 0.13 meV per atom in nine of ten, but about one magnetic run in fifty ended in another state."}, "notes": ["The moments are spins alone, and a site's is that within a sphere whose radius is about 0.4 of its atom's shortest bond.", "A label such as V1 counts that element's sites, in the structure's order.", "In our tests on oxides, the gap in r²SCAN with a U missed measured ones by 0.5 eV on average, and was about as often too wide as too narrow."], "caution": "Some of these results are doubtful; see the notes after them.", "structure": {"cell": {"a": 8.593, "b": 8.626, "c": 14.721, "beta": 124.97}, "sites": [["Li", "4e", 0.0315, 0.2241, 0.3236], ["Li", "4e", 0.31, 0.1956, 0.2388], ["Li", "4e", 0.3812, 0.5835, 0.3034], ["V", "4e", 0.1362, 0.5409, 0.3885], ["V", "4e", 0.3654, 0.5312, 0.1114], ["P", "4e", 0.0445, 0.101, 0.6488], ["P", "4e", 0.25, 0.6153, 0.6468], ["P", "4e", 0.4572, 0.2497, 0.9931], ["O", "4e", 0.032, 0.2376, 0.1893], ["O", "4e", 0.092, 0.5225, 0.2381], ["O", "4e", 0.095, 0.5902, 0.6674], ["O", "4e", 0.1323, 0.5521, 0.9589], ["O", "4e", 0.1701, 0.5929, 0.5255], ["O", "4e", 0.2257, 0.1099, 0.6496], ["O", "4e", 0.2631, 0.1709, 0.9349], ["O", "4e", 0.3222, 0.7164, 0.1825], ["O", "4e", 0.3825, 0.6331, 0.4331], ["O", "4e", 0.4108, 0.0047, 0.2167], ["O", "4e", 0.4724, 0.1276, 0.5726], ["O", "4e", 0.4736, 0.1851, 0.4015]], "relaxed_in": "r²SCAN+U (U = 1 eV on V)", "starting_structure": "a measured one from the Crystallography Open Database"}, "values": {"magnetic_order": "ferromagnetic", "kind_of_order_is_decided_in_this_method": false, "net_moment_μB_per_formula_unit": 4.0, "magnetisation_T": 0.21, "site_moments_μB": {"V1": 1.52, "V2": 1.51}, "list_of_orders": [{"order": "parallel spins", "energy_meV_per_magnetic_atom": 0}, {"order": "spins opposed in none of the V1–V2 pairs at 4.57 Å, none of the V1–V1 pairs at 5.06 Å and half of the V1–V2 pairs at 5.44 Å", "energy_meV_per_magnetic_atom": 0.4}, {"order": "spins opposed in none of the V1–V2 pairs at 4.57 Å, all of the V1–V1 pairs at 5.06 Å and all of the V1–V2 pairs at 5.44 Å", "energy_meV_per_magnetic_atom": 0.6}, {"order": "spins opposed in all of the V1–V2 pairs at 4.57 Å, all of the V1–V1 pairs at 5.06 Å and all of the V1–V2 pairs at 5.44 Å", "energy_meV_per_magnetic_atom": 1.0}]}, "ground_state": {"method": "r²SCAN+U", "program": "dft", "energy_above_hull_meV_per_atom": 5}, "notes_on_the_results": {"notes": ["By their coarse meshes of k-points, the list's energies can be several meV off.", "The magnetic order is undecided, since the lowest states are too close to rank with confidence. One of them has opposed spins and no net moment, and the values are for another.", "This is the lowest state found from 54 collinear starts. The list's distances and energies, per V, are from rougher runs with fewer k-points, on the structure relaxed from parallel spins. With the full k-points, and relaxed only where that promised a gain, the best other state lies 0.4 meV per V higher. In the rougher runs, an opposed order at +1.7 meV per V has a gap in r²SCAN+U that is 0.20 eV wider than parallel spins'. The list leaves out further states, from +0.7 up.", "The electrons with a U may settle in several states, and this is the lowest that a search found in this cell."]}}